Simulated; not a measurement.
{"title": "GeCl₂ leaving (*Ge)GeCl₃, on Ge(111), with one H on each top Ge atom (after 2 HCl)", "sort": "elimination of a divalent product", "process": "chemical etching, by neutral molecules or atoms in a vacuum, with no ions, light or solvent", "equation": "(*Ge)GeCl₃ → *GeCl + GeCl₂(g)", "notation": "A star marks an atom that is bound to the rest of the solid, a dot a dangling bond, and (g) one molecule or atom in the gas.", "surface": "Ge(111), with one H on each top Ge atom. On the reacting Ge atom, Cl took the place of H. The surface had already been through (*Ge)₃GeCl + HCl(g) → (*Ge)₂GeCl₂ + *GeH. Then came (*Ge)₂GeCl₂ + HCl(g) → (*Ge)GeCl₃ + *GeH. Each earlier step gave the lowest such product that a search found, whatever its barrier.", "series": [{"series": "A surface atom hands back one end group and leaves with two (the atom's end groups: Cl₃; the atom's bonds to the solid: 1; the earlier steps: 2 × HCl; the group that moves: Cl)", "what_changes": "the surface and its site", "here": "Ge(111), with one H on each top Ge atom; site 1; (*Ge)GeCl₃"}, {"series": "A surface atom hands back one end group and leaves with two (the surface: Ge(111), with one H on each top Ge atom; the site: 1; the atom's end groups: X₃; the atom's bonds to the solid: 1; the earlier steps: 2 × HX; the group that moves: X)", "what_changes": "the halogen X", "here": "Cl"}], "method": {"slab": "The slab was cut from the bulk crystal, with 3 bilayers and an H-capped back. The lowest bilayer and its H are held. For this record DFT relaxed all but the 27 held atoms of the slab's 76 (Ge₅₄H₁₉Cl₃), in a periodic cell of 12.00 by 12.00 Å at 120° (1.25 nm²) that is 27.5 Å high. The cell's sides and the held atoms' places were set beforehand, with our DFT code, another plane-wave PAW code.", "dft": "Plane-wave PAW DFT in VASP 6.6.1, with a cutoff of 500 eV, a 2×2 mesh of k-points shifted from Γ by 0.5 and 0.5 of a step, Gaussian smearing of 0.01 eV and a dipole correction. Each gas is one molecule in a box, at the same cutoff. The PAW datasets are VASP's Cl_h, Ge_GW, Ge_d and H_GW, whose projectors are applied in real space on slabs. Of an element's two, the one with the d shell as valence is for its atoms in the bonds that the search named, those that leave, those bound to N, O or F before the step, and a gas's. Structures were converged on r²SCAN+rVV10's own forces, to 0.03 eV/Å unless a doubt says otherwise, by our optimiser, in which a learned potential only chooses the next point. Each energy is then a single point from a fresh start, with its total moment held at a whole number. Where a closed shell on a slab had orbitals that polarise easily, or a narrow gap, a start with opposed moments was tried too, and a triplet if that won, if the gap was narrow or, in r²SCAN+rVV10, if one atom had filled and empty levels close together. A molecule with a small gap was tried at other total moments. Other methods began from r²SCAN+rVV10's moments, and on a slab kept an open shell's total. The lowest state is given, and that search can miss a lower one. The values in HSE06-D3(BJ), rev-vdW-DF2 and RPBE are such single points on r²SCAN+rVV10's structures, and not those methods' own minima or saddles. RPBE has no dispersion term, so can put a state that dispersion binds, as it does a large adsorbed molecule, far too high. Short launches in RPBE start each run, seed its spins, and print the charges of r²SCAN+rVV10's orbitals, which they then hold still. Their energies and forces, of which VASP can warn, aren't used. HSE06's exact exchange is on VASP's coarser grid (PRECFOCK = Fast), which by an estimate puts about 1% of such cases off by 0.02 to 0.05 eV, or over 10% of a small value.", "search": "Paths were searched with the potential PET-MAD (PET-MAD-S 1.6, learned from r²SCAN without spin), with D3(BJ) added. From 3 choices of reacting atoms it relaxed 101 poses with the bonds half made, tried to climb from 12 of them to saddles, and drove the bonds from 10 other starts, and found 13 paths, repeats included. 6 of the lowest paths were then tried in DFT. The record gives the lowest, preferring those without side reactions. Each saddle has a negative curvature in DFT, and was followed down on both sides. A lower path, or another reaction altogether, may exist. Beside those counts, a second search from 26 new starts, with another learned potential, offered DFT two further paths. The lowest product was also sought by a second search, from new starts.", "clusters": "A value “on a cluster” is the slab's in HSE06-D3(BJ), plus the named method's less HSE06-D3(BJ)'s on H9Cl3Ge5, which is cut from each structure around the reacting atoms, with H on its 7 cut bonds. A gas is its own cluster. Those runs are PySCF's, all-electron and scalar-relativistic (X2C), with density fitting and no counterpoise correction. The functionals are in x2c-TZVPPall with added diffuse functions, and the VV10 and rVV10 terms are evaluated on densities that were converged without them. Whatever the cluster leaves out, such as most of a molecule's binding by dispersion, stays the hybrid's. As a test of the cut, the change from r²SCAN+rVV10 to HSE06-D3(BJ) in the barrier differs by 0.02 eV between cluster and slab, or 2% of that value. In six steps of deposition, ωB97M-V's values on a cluster lay a mean 0.07 eV (6%) from its values on the whole slab in our DFT code, mostly binding more, and 0.19 eV (25%) for one adsorption.", "zero_point_terms": "They are harmonic, from the vibrations of 10 atoms at and around the reacting bonds, with all the others held. DFT's are from central differences of 0.03 Å, which soften the turning of an X–H, so that a free H₂'s or HF's reads up to about 200i cm⁻¹. "}, "known_errors": ["Against seven measured activation energies of eliminations from silanes, halodisilanes and germanes in the gas, r²SCAN+rVV10 with zero-point terms was off by 0.18 eV on average (8%), and missed our mark on the changes between like reactions (0.28 eV off, or about 100% of their mean size). On those molecules ωB97M-V (7%) and CCSD(T) (5%) met our marks. Taking SiF₂, SiCl₂, GeCl₂ or GeBr₂ out of a whole dimer on a perfect (100) terrace needed about twice the energy that their measured desorption temperatures imply (2.1 eV or 93% more, for an assumed prefactor of 10¹⁴ per second), which missed our mark, so a real face probably loses them by another route. These checks, and any counts of repeated searches, are from calculations in our DFT code, another code. The quickest 26 of 28 steps that were searched afresh in both codes had the same sort of outcome, though in one a search found only a part of the path. Their r²SCAN+rVV10 barriers and other energies differed by a mean 0.018 eV (under 2%), and by at most 0.05 eV but for two reaction energies (0.13 and 0.28 eV), whose searches probably found different products. The other 2 weren't compared.", "In a random 44 steps with a whole barrier, a harder search from another seed moved that by a mean 0.04 eV (3%), and lowered no highest saddle by over 0.05 eV, but in two it found only a barrier 0.3 or 0.5 eV (5 or 48%) higher. Of eight with a partial or stray path, it lowered one by 1.05 eV (75% of those barriers' mean). Of 11 with no barrier, it gave a saddle in one. ", "Energies are electronic ones, extrapolated to no smearing, with no zero-point, thermal or entropy terms and no spin–orbit coupling. They hold for this slab and coverage, and the slab's size wasn't varied for this case.", "A surface that earlier steps prepared may not be in its lowest form. ", "The earlier steps leave the group in a pit, where its neighbours' new atoms can press on it, and its leaving relieves that strain. "], "reacting_bonds": {"mechanism_searched": "The reacting Ge atom hands Cl to the Ge atom below it, and leaves.", "site_and_mechanism": "directly", "bonds_to_form": ["Ge39–Cl73"], "bonds_to_break": ["Ge46–Cl73", "Ge46–Ge39"]}, "outcome": "One saddle was found on the path. After that the new bonds are made, but what leaves had to be dragged off, and fell back when it was let go, so the path's end is no minimum.", "values": [{"quantity": "barrier", "definition": "The energy of the saddle less that of the surface before the step.", "eV": {"r²SCAN+rVV10": 0.96, "HSE06-D3(BJ)": 1.02, "rev-vdW-DF2": 0.66, "RPBE": 0.53, "ωB97M-V on a cluster": 0.94}, "agreement": "The slab's 3 methods with dispersion span 0.36 eV, or 38% of r²SCAN+rVV10's value.", "zero_point_term_to_add_eV": {"r²SCAN+rVV10": -0.03}}, {"quantity": "largest rise", "definition": "Each method's own largest rise from one state to a later one, between the reactants and the products, among the states that it calculated. In r²SCAN+rVV10 it's from the surface before the step to the products apart.", "eV": {"r²SCAN+rVV10": 0.97, "HSE06-D3(BJ)": 1.09, "rev-vdW-DF2": 0.78, "RPBE": 0.53, "ωB97M-V on a cluster": 0.94}, "agreement": "The slab's 3 methods with dispersion span 0.31 eV, or 32% of r²SCAN+rVV10's value.", "zero_point_term_to_add_eV": {"r²SCAN+rVV10": -0.04}}, {"quantity": "reaction energy", "definition": "The energy of the products apart less that of the surface before the step. It's negative where the step releases energy. The surface after was relaxed from this path's end, and may not be in its lowest form.", "eV": {"r²SCAN+rVV10": 0.97, "HSE06-D3(BJ)": 1.09, "rev-vdW-DF2": 0.78, "RPBE": -0.09, "ωB97M-V on a cluster": 0.85}, "agreement": "The slab's 3 methods with dispersion agree on the sign, and span 0.31 eV, or 32% of r²SCAN+rVV10's value. RPBE, without dispersion, has the opposite sign to r²SCAN+rVV10.", "zero_point_term_to_add_eV": {"r²SCAN+rVV10": -0.04}}], "rate_constants": {"about": "log₁₀ of rates in s⁻¹ over one saddle at one site, by harmonic transition-state theory. Each takes its method's energies, and r²SCAN+rVV10's quantum vibrations of the atoms that the zero-point terms cover, with those under 50 cm⁻¹ raised to that. The spread is that of the methods with dispersion. It isn't the whole error, since tunnelling, other paths, anharmonic motion and the other atoms' entropy are left out. None is given where a barrier is too low for the theory, or from a molecule that the method binds by under 3kT. They haven't been checked against measurements, and aren't rates of growth or etching.", "tables": [{"of": "From the surface before the step over the saddle.", "rates": [{"celsius": 25, "log10_per_second": {"r²SCAN+rVV10": -2.6, "HSE06-D3(BJ)": -3.6, "rev-vdW-DF2": 2.4, "RPBE": 4.6, "ωB97M-V on a cluster": -2.3}, "spread_in_decades": 6.0}, {"celsius": 250, "log10_per_second": {"r²SCAN+rVV10": 4.3, "HSE06-D3(BJ)": 3.7, "rev-vdW-DF2": 7.1, "RPBE": 8.4, "ωB97M-V on a cluster": 4.4}, "spread_in_decades": 3.4}, {"celsius": 600, "log10_per_second": {"r²SCAN+rVV10": 8.0, "HSE06-D3(BJ)": 7.7, "rev-vdW-DF2": 9.7, "RPBE": 10.5, "ωB97M-V on a cluster": 8.1}, "spread_in_decades": 2.0}]}]}, "notes": ["Where two minima follow each other on the path, the saddle between them wasn't located. They can differ in conformation or in bonding.", "A separate search over sites and conformers found no product of this equation alone that lies more than 0.05 eV below this path's."], "states": {"about": "All of these are r²SCAN+rVV10's, unless a key names another method. An atom's number is its place in the cell, and a bonded neighbour is any atom within about 1.3 times the sum of the covalent radii, which at a saddle can be a mere contact. Energies count from the surface before the step, with any arriving gas far away. An imaginary wavenumber is from DFT's curvature along a direction that the optimiser's model gave, so its size is roughly a lower limit. Stiff vibrations are the harmonic ones above 1300 cm⁻¹, of the atoms around the reacting bonds alone. A slab's gap and edges are those of the whole thin slab at its k-points, surface states and underside included, so they aren't the material's own. Those points omit Γ, so they can overstate even the slab's gap, and serve only to compare states. Where a molecule has no bound empty level, its LUMO is a state of its box. The dipole is the whole cell's, and is positive where its positive end is on top. Bader's charges are left out where their basins were doubtful, and on a slab with covalent bonds between like atoms, where their signs can mislead. Hirshfeld's are on another scale, and are usually several times smaller. ", "in_order": [{"state": "the surface before the step", "is": "a minimum", "energy_eV": 0.0, "lengths_Å": {"Ge39–Cl73": 3.91, "Ge46–Cl73": 2.18, "Ge46–Ge39": 2.63}, "stiff_vibrations_per_cm": [2122, 2124], "bonded_neighbours_Å": {"Ge39": "Ge48 2.45, Ge54 2.45, Ge30 2.58, Ge46 2.63", "Ge46": "Cl72 2.18, Cl73 2.18, Cl75 2.19, Ge39 2.63", "Cl73": "Ge46 2.18"}, "hirshfeld_charges_e": {"Ge39": 0.06, "Ge46": 0.29, "Cl73": -0.12}, "gap_eV": {"r²SCAN+rVV10": 1.04, "HSE06-D3(BJ)": 1.43}, "band_edges_from_the_vacuum_eV": {"r²SCAN+rVV10": {"highest_filled": -5.42, "lowest_empty": -4.38}, "HSE06-D3(BJ)": {"highest_filled": -5.59, "lowest_empty": -4.16}}, "dipole_e_Å": -0.47}, {"state": "the path's start", "is": "a minimum", "energy_eV": 0.01, "lengths_Å": {"Ge39–Cl73": 3.91, "Ge46–Cl73": 2.18, "Ge46–Ge39": 2.62}}, {"state": "the saddle", "is": "a saddle", "energy_eV": 0.96, "lengths_Å": {"Ge39–Cl73": 3.45, "Ge46–Cl73": 2.33, "Ge46–Ge39": 3.9}, "angles_deg": {"Ge46–Cl73–Ge39": 82, "Ge46–Ge39–Cl73": 36}, "stiff_vibrations_per_cm": [2104, 2142], "bonded_neighbours_Å": {"Ge39": "Ge48 2.41, Ge54 2.42, Ge30 2.45", "Ge46": "Cl72 2.21, Cl75 2.31, Cl73 2.33", "Cl73": "Ge46 2.33"}, "hirshfeld_charges_e": {"Ge39": 0.14, "Ge46": 0.19, "Cl73": -0.19}, "gap_eV": {"r²SCAN+rVV10": 0.46, "HSE06-D3(BJ)": 0.75}, "dipole_e_Å": -1.16}, {"state": "intermediate 1", "is": "a minimum", "energy_eV": 0.44, "lengths_Å": {"Ge39–Cl73": 2.34, "Ge46–Cl73": 2.62, "Ge46–Ge39": 4.5}}, {"state": "the path's end", "is": "no minimum, but the point to which the atoms were dragged", "energy_eV": 0.74, "lengths_Å": {"Ge39–Cl73": 2.29, "Ge46–Cl73": 3.62, "Ge46–Ge39": 5.74}}, {"state": "the surface after the step", "is": "a minimum", "lengths_Å": {"Ge39–Cl73": 2.26}, "stiff_vibrations_per_cm": [2086, 2089], "bonded_neighbours_Å": {"Ge39": "Cl73 2.26, Ge48 2.42, Ge54 2.42, Ge30 2.56", "Cl73": "Ge39 2.26"}, "hirshfeld_charges_e": {"Ge39": 0.12, "Cl73": -0.12}, "gap_eV": {"r²SCAN+rVV10": 1.52, "HSE06-D3(BJ)": 1.89}, "band_edges_from_the_vacuum_eV": {"r²SCAN+rVV10": {"highest_filled": -4.96, "lowest_empty": -3.44}, "HSE06-D3(BJ)": {"highest_filled": -5.14, "lowest_empty": -3.25}}, "dipole_e_Å": -0.15}, {"state": "the leaving gas", "is": "a molecule of GeCl₂", "bonded_neighbours_Å": {"Ge46": "Cl75 2.18, Cl72 2.18"}, "hirshfeld_charges_e": {"Ge46": 0.36}, "homo_lumo_gap_eV": {"r²SCAN+rVV10": 3.6, "HSE06-D3(BJ)": 4.35}}]}, "structures": {"about": "Positions in Å of the reacting groups and the atoms that hold them, with the vacuum along +z. The minima and saddles are r²SCAN+rVV10's. The slab is periodic in its plane, so two bonded atoms may be printed a cell apart.", "the path's start": "Ge30 4.00 4.70 11.78; Ge39 3.99 4.45 14.34; Ge46 4.03 5.94 16.50; Ge48 6.08 3.30 14.89; Ge54 1.92 3.26 14.88; Cl72 2.59 5.13 17.93; Cl73 5.94 5.64 17.52; Cl75 3.75 8.08 16.89", "the saddle": "Ge30 4.01 4.65 11.65; Ge39 4.06 4.31 14.07; Ge46 3.12 6.48 17.17; Ge48 6.11 3.34 14.89; Ge54 1.97 3.43 14.92; Cl72 2.86 6.18 19.35; Cl73 5.31 5.70 16.97; Cl75 3.79 8.68 17.18", "the surface after the step": "Ge30 4.01 4.71 11.76; Ge39 4.02 4.35 14.29; Ge48 6.10 3.28 14.88; Ge54 1.92 3.31 14.88; Cl73 4.05 5.72 16.09"}, "run_times": ["search for the lowest product with the learned potential PET-MAD and D3(BJ), 3 runs (74 to 76 atoms): 108 to 180 s each on 16 vCPUs (AMD EPYC, Intel Xeon).", "relaxations with the learned potential PET-MAD and D3(BJ) (76 atoms): 138 s on 8 vCPUs (AMD EPYC).", "search for the step's paths with the learned potential PET-MAD and D3(BJ) (76 atoms): 2,025 s on 16 vCPUs (AMD EPYC).", "starts for a second search with the learned potential PET-MAD and D3(BJ) (76 atoms): 252 s on 8 vCPUs (AMD EPYC).", "searches for saddles and their ends with a learned potential, and not DFT (76 atoms): 22 s on one shared H100.", "single points on a second search's paths with the learned potential PET-MAD and D3(BJ) (76 atoms): 41 s on 4 vCPUs (Intel Xeon).", "first guesses at the step's saddles with the learned potential PET-MAD and D3(BJ) (76 atoms): 210 s on 16 vCPUs (Intel Xeon).", "relaxations with a learned potential, and not DFT (73 atoms): 6 s on one shared H100.", "checks of the proposed structures with the learned potential PET-MAD and D3(BJ) (76 atoms): 20 s on 8 vCPUs (Intel Xeon).", "single points of a molecule or a capped cluster in HSE06-D3(BJ), ωB97M-V, r²SCAN+rVV10, in a triple-zeta basis, in PySCF, 2 runs (17 atoms): 163 to 187 s each on 16 vCPUs (Intel Xeon).", "single points of a molecule or a capped cluster in HSE06-D3(BJ), ωB97M-V, r²SCAN+rVV10, in a triple-zeta basis, in PySCF, 2 runs (3 to 14 atoms): 20 to 90 s each on 8 vCPUs (AMD EPYC)."]}